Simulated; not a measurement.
{"series": "Core levels of the products of the adsorption of EtSH on the bare nonpolar faces of hexagonal semiconductors", "what_changes": "the compound", "about": "These values are gathered from the members' own records, and the series may have further members that aren't given here. A pair of members is compared in the methods that have both. The methods disagree on it if two put it in opposite orders, each by more than any stated margin, and it's otherwise too close to tell if one is within that margin. Signs are counted likewise. A percentage is null where the mean size is within the margin. Agreement between methods doesn't show that they're right.", "quantities": [{"quantity": "S 2p3/2 binding energy from the clean face's vacuum level, in eV", "methods_and_checks": ["Plane-wave PAW DFT in VASP 6.6.1, as the difference of total energies with and without a core hole, corrected on a surface for the hole's periodic images. Each functional takes the same structure, which r²SCAN+rVV10 in our DFT code relaxed, mostly from a learned potential's proposal. Each element's binding energies are tied to one measured line, so the functionals' agreement on their size shows little, and it's their changes between members that test them. The runs have a frozen core, and on our test molecules r²SCAN's 2p shifts of Al, Si, P and S were on average 6 to 7% larger than all-electron PySCF's, by up to 0.6 eV, and some metals' were off by as large a share or more. A small shift whose initial- and final-state parts nearly cancel can be off by a larger one. A member with unlike atoms of an element gives the sort that its note names. Unless the quantity names an element, that atom can be of another element from one member to the next, as the one that binds comes first. Outside metals each face has its own zero, its vacuum level, so a change of binding energy between faces includes that of their potentials, and spectra wouldn't show it as it stands. Members can differ in their site and coverage, and their own records have the known errors."], "members": [{"member": "bare 4H-SiC(11-20)", "note": "2p3/2 of S in C2H5S, bonded to C, and to Si of the surface; its sort is unchecked against measurements", "r²SCAN": 167.0, "HSE06": 166.99, "PBEsol": 167.1}, {"member": "bare AlN(10-10)", "note": "2p3/2 of S in C2H5S, bonded to C, and to 2 Al of the surface; its sort is unchecked against measurements", "r²SCAN": 166.99, "HSE06": 166.99, "PBEsol": 167.11}, {"member": "bare GaN(10-10)", "note": "2p3/2 of S in C2H5S, bonded to C, and to Ga of the surface; its sort is unchecked against measurements", "r²SCAN": 166.51, "HSE06": 166.47, "PBEsol": 166.64}, {"member": "bare wurtzite ZnO(10-10)", "note": "2p3/2 of S in C2H5S, bonded to C, and to Zn of the surface; its sort is unchecked against measurements", "r²SCAN": 166.65, "HSE06": 166.61, "PBEsol": 166.8}], "agreement": {"margin": 0.1, "all methods": {"on_each_member's_sign": {"agree": 4, "disagree": 0}, "on_each_pair's_order": {"agree": 5, "disagree": 0, "too_close_to_tell": 1}}, "HSE06 against r²SCAN": {"on_each_member's_sign": {"agree": 4, "disagree": 0}, "on_each_pair's_order": {"agree": 5, "disagree": 0, "too_close_to_tell": 1}, "mean_difference": -0.0225, "mean_absolute_difference_as_percent_of_the_mean_size": 0.0, "mean_absolute_difference_in_changes_between_members_as_percent_of_their_mean_size": 8.3}, "PBEsol against r²SCAN": {"on_each_member's_sign": {"agree": 4, "disagree": 0}, "on_each_pair's_order": {"agree": 5, "disagree": 0, "too_close_to_tell": 1}, "mean_difference": 0.125, "mean_absolute_difference_as_percent_of_the_mean_size": 0.1, "mean_absolute_difference_in_changes_between_members_as_percent_of_their_mean_size": 8.8}}}, {"quantity": "shift from free EtSH's S bonded to H and C, in eV", "methods_and_checks": ["Plane-wave PAW DFT in VASP 6.6.1, as the difference of total energies with and without a core hole, corrected on a surface for the hole's periodic images. Each functional takes the same structure, which r²SCAN+rVV10 in our DFT code relaxed, mostly from a learned potential's proposal. Each element's binding energies are tied to one measured line, so the functionals' agreement on their size shows little, and it's their changes between members that test them. The runs have a frozen core, and on our test molecules r²SCAN's 2p shifts of Al, Si, P and S were on average 6 to 7% larger than all-electron PySCF's, by up to 0.6 eV, and some metals' were off by as large a share or more. A small shift whose initial- and final-state parts nearly cancel can be off by a larger one. A member with unlike atoms of an element gives the sort that its note names. Unless the quantity names an element, that atom can be of another element from one member to the next, as the one that binds comes first. Outside metals each face has its own zero, its vacuum level, so a change of binding energy between faces includes that of their potentials, and spectra wouldn't show it as it stands. Members can differ in their site and coverage, and their own records have the known errors."], "members": [{"member": "bare 4H-SiC(11-20)", "note": "2p3/2 of S in C2H5S, bonded to C, and to Si of the surface; counted from free EtSH's S bonded to H and C; its sort is unchecked against measurements", "r²SCAN": -2.17, "HSE06": -2.2, "PBEsol": -2.12}, {"member": "bare AlN(10-10)", "note": "2p3/2 of S in C2H5S, bonded to C, and to 2 Al of the surface; counted from free EtSH's S bonded to H and C; its sort is unchecked against measurements", "r²SCAN": -2.18, "HSE06": -2.2, "PBEsol": -2.11}, {"member": "bare GaN(10-10)", "note": "2p3/2 of S in C2H5S, bonded to C, and to Ga of the surface; counted from free EtSH's S bonded to H and C; its sort is unchecked against measurements", "r²SCAN": -2.66, "HSE06": -2.73, "PBEsol": -2.58}, {"member": "bare wurtzite ZnO(10-10)", "note": "2p3/2 of S in C2H5S, bonded to C, and to Zn of the surface; counted from free EtSH's S bonded to H and C; its sort is unchecked against measurements", "r²SCAN": -2.52, "HSE06": -2.58, "PBEsol": -2.42}], "agreement": {"margin": 0.1, "all methods": {"on_each_member's_sign": {"agree": 4, "disagree": 0}, "on_each_pair's_order": {"agree": 5, "disagree": 0, "too_close_to_tell": 1}}, "HSE06 against r²SCAN": {"on_each_member's_sign": {"agree": 4, "disagree": 0}, "on_each_pair's_order": {"agree": 5, "disagree": 0, "too_close_to_tell": 1}, "mean_difference": -0.045, "mean_absolute_difference_as_percent_of_the_mean_size": 1.9, "mean_absolute_difference_in_changes_between_members_as_percent_of_their_mean_size": 9.9}, "PBEsol against r²SCAN": {"on_each_member's_sign": {"agree": 4, "disagree": 0}, "on_each_pair's_order": {"agree": 5, "disagree": 0, "too_close_to_tell": 1}, "mean_difference": 0.075, "mean_absolute_difference_as_percent_of_the_mean_size": 3.1, "mean_absolute_difference_in_changes_between_members_as_percent_of_their_mean_size": 8.8}}}, {"quantity": "C 1s binding energy from the clean face's vacuum level, in eV", "methods_and_checks": ["Plane-wave PAW DFT in VASP 6.6.1, as the difference of total energies with and without a core hole, corrected on a surface for the hole's periodic images. Each functional takes the same structure, which r²SCAN+rVV10 in our DFT code relaxed, mostly from a learned potential's proposal. Each element's binding energies are tied to one measured line, so the functionals' agreement on their size shows little, and it's their changes between members that test them. The runs have a frozen core, and on our test molecules r²SCAN's 2p shifts of Al, Si, P and S were on average 6 to 7% larger than all-electron PySCF's, by up to 0.6 eV, and some metals' were off by as large a share or more. A small shift whose initial- and final-state parts nearly cancel can be off by a larger one. A member with unlike atoms of an element gives the sort that its note names. Unless the quantity names an element, that atom can be of another element from one member to the next, as the one that binds comes first. Outside metals each face has its own zero, its vacuum level, so a change of binding energy between faces includes that of their potentials, and spectra wouldn't show it as it stands. Members can differ in their site and coverage, and their own records have the known errors."], "members": [{"member": "bare 4H-SiC(11-20)", "note": "1s of C in C2H5S, bonded to 2 H, C and S; its sort is unchecked against measurements", "r²SCAN": 290.12, "HSE06": 290.14, "PBEsol": 290.12}, {"member": "bare AlN(10-10)", "note": "1s of C in C2H5S, bonded to 2 H, C and S; its sort is unchecked against measurements", "r²SCAN": 289.84, "HSE06": 289.86, "PBEsol": 289.87}, {"member": "bare GaN(10-10)", "note": "1s of C in C2H5S, bonded to 2 H, C and S; its sort is unchecked against measurements", "r²SCAN": 289.79, "HSE06": 289.76, "PBEsol": 289.82}, {"member": "bare wurtzite ZnO(10-10)", "note": "1s of C in C2H5S, bonded to 2 H, C and S; its sort is unchecked against measurements", "r²SCAN": 290.28, "HSE06": 290.27, "PBEsol": 290.3}], "agreement": {"margin": 0.1, "all methods": {"on_each_member's_sign": {"agree": 4, "disagree": 0}, "on_each_pair's_order": {"agree": 5, "disagree": 0, "too_close_to_tell": 1}}, "HSE06 against r²SCAN": {"on_each_member's_sign": {"agree": 4, "disagree": 0}, "on_each_pair's_order": {"agree": 5, "disagree": 0, "too_close_to_tell": 1}, "mean_difference": 0.0, "mean_absolute_difference_as_percent_of_the_mean_size": 0.0, "mean_absolute_difference_in_changes_between_members_as_percent_of_their_mean_size": 10.3}, "PBEsol against r²SCAN": {"on_each_member's_sign": {"agree": 4, "disagree": 0}, "on_each_pair's_order": {"agree": 5, "disagree": 0, "too_close_to_tell": 1}, "mean_difference": 0.02, "mean_absolute_difference_as_percent_of_the_mean_size": 0.0, "mean_absolute_difference_in_changes_between_members_as_percent_of_their_mean_size": 5.7}}}, {"quantity": "shift from free EtSH's C bonded to 2 H, C and S, in eV", "methods_and_checks": ["Plane-wave PAW DFT in VASP 6.6.1, as the difference of total energies with and without a core hole, corrected on a surface for the hole's periodic images. Each functional takes the same structure, which r²SCAN+rVV10 in our DFT code relaxed, mostly from a learned potential's proposal. Each element's binding energies are tied to one measured line, so the functionals' agreement on their size shows little, and it's their changes between members that test them. The runs have a frozen core, and on our test molecules r²SCAN's 2p shifts of Al, Si, P and S were on average 6 to 7% larger than all-electron PySCF's, by up to 0.6 eV, and some metals' were off by as large a share or more. A small shift whose initial- and final-state parts nearly cancel can be off by a larger one. A member with unlike atoms of an element gives the sort that its note names. Unless the quantity names an element, that atom can be of another element from one member to the next, as the one that binds comes first. Outside metals each face has its own zero, its vacuum level, so a change of binding energy between faces includes that of their potentials, and spectra wouldn't show it as it stands. Members can differ in their site and coverage, and their own records have the known errors."], "members": [{"member": "bare 4H-SiC(11-20)", "note": "1s of C in C2H5S, bonded to 2 H, C and S; counted from free EtSH's C bonded to 2 H, C and S; its sort is unchecked against measurements", "r²SCAN": -1.42, "HSE06": -1.41, "PBEsol": -1.46}, {"member": "bare AlN(10-10)", "note": "1s of C in C2H5S, bonded to 2 H, C and S; counted from free EtSH's C bonded to 2 H, C and S; its sort is unchecked against measurements", "r²SCAN": -1.69, "HSE06": -1.7, "PBEsol": -1.72}, {"member": "bare GaN(10-10)", "note": "1s of C in C2H5S, bonded to 2 H, C and S; counted from free EtSH's C bonded to 2 H, C and S; its sort is unchecked against measurements", "r²SCAN": -1.75, "HSE06": -1.79, "PBEsol": -1.77}, {"member": "bare wurtzite ZnO(10-10)", "note": "1s of C in C2H5S, bonded to 2 H, C and S; counted from free EtSH's C bonded to 2 H, C and S; its sort is unchecked against measurements", "r²SCAN": -1.26, "HSE06": -1.28, "PBEsol": -1.28}], "agreement": {"margin": 0.1, "all methods": {"on_each_member's_sign": {"agree": 4, "disagree": 0}, "on_each_pair's_order": {"agree": 5, "disagree": 0, "too_close_to_tell": 1}}, "HSE06 against r²SCAN": {"on_each_member's_sign": {"agree": 4, "disagree": 0}, "on_each_pair's_order": {"agree": 5, "disagree": 0, "too_close_to_tell": 1}, "mean_difference": -0.015, "mean_absolute_difference_as_percent_of_the_mean_size": 1.3, "mean_absolute_difference_in_changes_between_members_as_percent_of_their_mean_size": 9.2}, "PBEsol against r²SCAN": {"on_each_member's_sign": {"agree": 4, "disagree": 0}, "on_each_pair's_order": {"agree": 5, "disagree": 0, "too_close_to_tell": 1}, "mean_difference": -0.0275, "mean_absolute_difference_as_percent_of_the_mean_size": 1.8, "mean_absolute_difference_in_changes_between_members_as_percent_of_their_mean_size": 4.0}}}, {"quantity": "shift from free EtSH's C bonded to 3 H and C, in eV", "methods_and_checks": ["Plane-wave PAW DFT in VASP 6.6.1, as the difference of total energies with and without a core hole, corrected on a surface for the hole's periodic images. Each functional takes the same structure, which r²SCAN+rVV10 in our DFT code relaxed, mostly from a learned potential's proposal. Each element's binding energies are tied to one measured line, so the functionals' agreement on their size shows little, and it's their changes between members that test them. The runs have a frozen core, and on our test molecules r²SCAN's 2p shifts of Al, Si, P and S were on average 6 to 7% larger than all-electron PySCF's, by up to 0.6 eV, and some metals' were off by as large a share or more. A small shift whose initial- and final-state parts nearly cancel can be off by a larger one. A member with unlike atoms of an element gives the sort that its note names. Unless the quantity names an element, that atom can be of another element from one member to the next, as the one that binds comes first. Outside metals each face has its own zero, its vacuum level, so a change of binding energy between faces includes that of their potentials, and spectra wouldn't show it as it stands. Members can differ in their site and coverage, and their own records have the known errors."], "members": [{"member": "bare 4H-SiC(11-20)", "note": "1s of C in C2H5S, bonded to 3 H and C; counted from free EtSH's C bonded to 3 H and C; its sort is unchecked against measurements", "r²SCAN": -1.06, "HSE06": -1.08, "PBEsol": -1.07}, {"member": "bare AlN(10-10)", "note": "1s of C in C2H5S, bonded to 3 H and C; counted from free EtSH's C bonded to 3 H and C; its sort is unchecked against measurements", "r²SCAN": -1.29, "HSE06": -1.3, "PBEsol": -1.31}, {"member": "bare GaN(10-10)", "note": "1s of C in C2H5S, bonded to 3 H and C; counted from free EtSH's C bonded to 3 H and C; its sort is unchecked against measurements", "r²SCAN": -1.35, "HSE06": -1.35, "PBEsol": -1.4}, {"member": "bare wurtzite ZnO(10-10)", "note": "1s of C in C2H5S, bonded to 3 H and C; counted from free EtSH's C bonded to 3 H and C; its sort is unchecked against measurements", "r²SCAN": -1.05, "HSE06": -1.05, "PBEsol": -1.1}], "agreement": {"margin": 0.1, "all methods": {"on_each_member's_sign": {"agree": 4, "disagree": 0}, "on_each_pair's_order": {"agree": 4, "disagree": 0, "too_close_to_tell": 2}}, "HSE06 against r²SCAN": {"on_each_member's_sign": {"agree": 4, "disagree": 0}, "on_each_pair's_order": {"agree": 4, "disagree": 0, "too_close_to_tell": 2}, "mean_difference": -0.0075, "mean_absolute_difference_as_percent_of_the_mean_size": 0.6, "mean_absolute_difference_in_changes_between_members_as_percent_of_their_mean_size": 6.2}, "PBEsol against r²SCAN": {"on_each_member's_sign": {"agree": 4, "disagree": 0}, "on_each_pair's_order": {"agree": 4, "disagree": 0, "too_close_to_tell": 2}, "mean_difference": -0.0325, "mean_absolute_difference_as_percent_of_the_mean_size": 2.7, "mean_absolute_difference_in_changes_between_members_as_percent_of_their_mean_size": 13.3}}}, {"quantity": "shift from the substrate's own line, of a surface atom that the species has changed, in eV", "methods_and_checks": ["Plane-wave PAW DFT in VASP 6.6.1, as the difference of total energies with and without a core hole, corrected on a surface for the hole's periodic images. Each functional takes the same structure, which r²SCAN+rVV10 in our DFT code relaxed, mostly from a learned potential's proposal. Each element's binding energies are tied to one measured line, so the functionals' agreement on their size shows little, and it's their changes between members that test them. The runs have a frozen core, and on our test molecules r²SCAN's 2p shifts of Al, Si, P and S were on average 6 to 7% larger than all-electron PySCF's, by up to 0.6 eV, and some metals' were off by as large a share or more. A small shift whose initial- and final-state parts nearly cancel can be off by a larger one. A member with unlike atoms of an element gives the sort that its note names. Unless the quantity names an element, that atom can be of another element from one member to the next, as the one that binds comes first. Outside metals each face has its own zero, its vacuum level, so a change of binding energy between faces includes that of their potentials, and spectra wouldn't show it as it stands. Members can differ in their site and coverage, and their own records have the known errors."], "members": [{"member": "bare 4H-SiC(11-20)", "note": "2p3/2 of surface Si bonded to 3 C, and to S of the species; its sort is unchecked against measurements", "r²SCAN": -0.09, "HSE06": -0.09, "PBEsol": -0.1}, {"member": "bare AlN(10-10)", "note": "2p3/2 of surface Al bonded to 3 N, and to S of the species; the mean of 1 at 0.44 and 1 at 0.91 in r²SCAN; its sort is unchecked against measurements", "r²SCAN": 0.68, "HSE06": 0.74, "PBEsol": 0.64}, {"member": "bare GaN(10-10)", "note": "2p3/2 of surface Ga bonded to 3 N, and to S of the species; its sort is unchecked against measurements", "r²SCAN": 0.28, "HSE06": 0.31, "PBEsol": 0.25}, {"member": "bare wurtzite ZnO(10-10)", "note": "2p3/2 of surface Zn bonded to 3 O, and to S of the species; its sort is unchecked against measurements", "r²SCAN": -0.1, "HSE06": -0.16, "PBEsol": -0.04}], "agreement": {"margin": 0.1, "all methods": {"on_each_member's_sign": {"agree": 2, "disagree": 0, "too_close_to_tell": 2}, "on_each_pair's_order": {"agree": 5, "disagree": 0, "too_close_to_tell": 1}}, "HSE06 against r²SCAN": {"on_each_member's_sign": {"agree": 2, "disagree": 0, "too_close_to_tell": 2}, "on_each_pair's_order": {"agree": 5, "disagree": 0, "too_close_to_tell": 1}, "mean_difference": 0.0075, "mean_absolute_difference_as_percent_of_the_mean_size": 13.0, "mean_absolute_difference_in_changes_between_members_as_percent_of_their_mean_size": 14.4}, "PBEsol against r²SCAN": {"on_each_member's_sign": {"agree": 2, "disagree": 0, "too_close_to_tell": 2}, "on_each_pair's_order": {"agree": 5, "disagree": 0, "too_close_to_tell": 1}, "mean_difference": -0.005, "mean_absolute_difference_as_percent_of_the_mean_size": 12.2, "mean_absolute_difference_in_changes_between_members_as_percent_of_their_mean_size": 11.8}}}]}